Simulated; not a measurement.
{"formula": "HgCd(SCN)4", "space_group": "I-4", "property": "band gap", "method": {"name": "HSE06, without phonons or spin–orbit coupling, but for the values that name the coupling", "program": "dft", "known_error": "In our tests on 150 semiconductors to which it gave 1 to 4 eV, HSE06 missed the measured gap by 0.3 eV on average, and was up to about 1 eV too narrow in ionic ones."}, "notes": ["HSE06's band edges were sought on its k-mesh, at points where the ground state's bands lie at or near their edges, and where its own levels pointed to a narrower gap. So a place that symmetry doesn't fix is usually taken from those bands, and is only rough.", "The change that spin–orbit coupling makes to the gap is from HSE06 made self-consistent with it.", "Coordinates of k are in the reciprocal axes of the conventional cell."], "structure": {"cell": {"a": 11.626, "c": 4.241}, "sites": [["Hg", "2a", 0, 0, 0], ["Cd", "2c", 0, 0.5, 0.25], ["C", "8g", 0.0826, 0.2635, 0.8651], ["N", "8g", 0.0509, 0.3489, 0.98], ["S", "8g", 0.1292, 0.1457, 0.6967]], "relaxed_in": "r²SCAN", "starting_structure": "a calculated one from the Materials Project"}, "values": {"band_gap_eV": 3.6, "gap_type": "indirect", "valence_top_at": "near k = (0.06, 0.06, 0.3)", "conduction_bottom_at": "Γ", "least_direct_gap_eV": 3.73, "least_direct_gap_at": "Γ", "band_gap_with_spin_orbit_eV": 3.6, "least_direct_gap_with_spin_orbit_eV": 3.73}, "measured": ["Measured: band gap 3.27 eV."], "ground_state": {"method": "r²SCAN", "program": "dft", "energy_above_hull_meV_per_atom": 306, "band_gap_eV": 2.85, "band_gap_with_spin_orbit_eV": 2.84, "magnetic_order": "none"}, "run_times": {"this_property": ["HSE06 single point with band energies, 2 runs (14 atoms): 13 s (24 k-points, bands at 1 k-point) and 26 s (40 k-points, bands at 3 k-points) on 16 vCPUs (AMD EPYC).", "HSE06+SOC single point with band energies (14 atoms, 24 k-points, bands at 1 k-point): 93 s on 16 vCPUs (AMD EPYC).", "Together these used 35 vCPU-minutes."]}}